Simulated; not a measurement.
{"formula": "Pd2Pt2Zn", "space_group": "Immm", "property": "electric field gradients and quadrupole couplings", "method": {"name": "r²SCAN", "program": "dft", "known_error": "In our tests on 74 crystals, 83 quadrupole couplings of various elements lay typically 10% from the measured ones, and within 25% four times in five, though small ones can be far off."}, "notes": ["Spin–orbit coupling is left out, which can move the gradients at and beside Pt. In our tests it moved some heavy elements' by next to nothing, and Bi's in Bi₂Se₃ by over half."], "caution": "Some of these results are doubtful; see the notes after them.", "values": {"sites": null}, "structure": {"cell": {"a": 2.774, "b": 3.86, "c": 13.78}, "sites": [["Pd", "4i", 0, 0, 0.2], ["Pt", "4i", 0, 0, 0.4034], ["Zn", "2a", 0, 0, 0]], "relaxed_in": "r²SCAN", "starting_structure": "a calculated one from the Alexandria database"}, "ground_state": {"method": "r²SCAN", "program": "dft", "energy_above_hull_meV_per_atom": 43, "magnetic_order": "none"}, "notes_on_the_results": {"notes": ["The gradients are for atoms at rest. Vzz is the tensor's principal value of largest size, in 10²¹ V/m², and η its asymmetry. None is given as a value, since a gradient at Pt didn't settle.", "The gradient at Pt didn't settle, since its Vzz of about +1.22 changes by 0.31 on a coarser mesh of k-points.", "Vzz at other sites: Pd +1.62, Zn +2.69 (with η = 1.00, so of unsure sign).", "At another element's site that isn't called unsure, a coarser mesh of k-points may change the gradient by up to a quarter, or by 0.04 × 10²¹ V/m² where it is small."]}, "run_times": {"this_property": ["r²SCAN single point with electric field gradients (5 atoms, 5,400 k-points, 800 eV cutoff): 39 s on 16 vCPUs (AMD EPYC).", "r²SCAN single point with electric field gradients (5 atoms, 2,688 k-points, 800 eV cutoff): 77 s on 4 vCPUs (AMD EPYC).", "Together these used 16 vCPU-minutes."]}}